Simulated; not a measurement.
{"formula": "Mn2Pt3Zn", "space_group": "P4/mmm", "property": "orbital make-up of the electronic states", "method": {"name": "r²SCAN, with Löwdin's projections of the states", "program": "our DFT code", "known_error": "In our tests on 61 crystals, our DFT code and VASP agreed within 0.05 eV on a centre and 1 point on a share nine times in ten, but another choice of orbitals often changes a share by 10 to 60% of itself, and typically moves a centre by 0.1 eV, or by 0.3 for an early metal's d and 0.7 for a metal's p."}, "notes": ["Our DFT code projects the states on free atoms' orbitals, made orthogonal by Löwdin's method, and our own script averages over energy, so counts and shares are approximate.", "A shell's centre is the mean energy of the middle 80% of its filled states, over all its element's atoms, and its marks are the means around their 10% and 90% points. Its count includes its share of the bonds, so a formally empty shell has one too.", "In our tests against measurement (in arXiv:1505.05245 and arXiv:2007.11150), r²SCAN put the d states of Zn and Cd 1.6 to 3.2 eV too high.", "Energies are from the Fermi level, and states are counted down to −12 eV, or −17 for Zn 3d. A shell may have gaps between its marks, so its centre is a mean and needn't be a level. Weight in a distant band can pull a mark far out, and the centre too.", "Densities of states are of both spins, and are converged to about 5%, except beside narrow peaks and in dips. Those at the Fermi level are averaged over about 0.1 eV, so beside a steep edge they take in its tail.", "These states are calculated without spin–orbit coupling, which would split Pt 5d.", "The remaining notes are on the crystal's structure and ground state.", "r²SCAN can give a metal moments that are too large, or that the real one lacks, and can choose the wrong order.", "r²SCAN's large moments on Mn made several metals' volumes over 5% too large in our tests."], "caution": "Some of these results are doubtful; see the notes after them.", "structure": {"cell": {"a": 2.846, "c": 10.749}, "sites": [["Mn", "2g", 0, 0, 0.1702], ["Pt", "1c", 0.5, 0.5, 0], ["Pt", "2h", 0.5, 0.5, 0.3379], ["Zn", "1b", 0, 0, 0.5]], "relaxed_in": "r²SCAN", "starting_structure": "a calculated one from the Alexandria database"}, "values": {"filled_shells": {"Mn 3d": {"electrons_per_atom": 5.5, "centre_eV": -3.54, "lower_mark_eV": -5.5, "upper_mark_eV": -1.6}, "Pt 5d": {"electrons_per_atom": 9.2, "centre_eV": -3.75, "lower_mark_eV": -6.0, "upper_mark_eV": -1.7}, "Zn 3d": {"electrons_per_atom": 10.0, "centre_eV": -7.62, "lower_mark_eV": -8.1, "upper_mark_eV": -6.3}}, "states_at_the_fermi_level_per_eV_per_atom": 0.2, "mean_states_per_eV_per_atom_in_ranges_from_the_fermi_level": {"−1.5 to 0 eV": 0.46, "−0.3 to 0 eV": 0.17, "0 to 0.3 eV": 0.21, "0 to 1.5 eV": 0.59}, "shares_at_the_fermi_level_percent": {"Pt 5d": 24, "Mn 3d": 23, "Zn 3d": 1, "the rest": 52}, "states_at_the_fermi_level_per_eV_per_atom_of_its_element": {"Mn 3d": 0.14, "Pt 5d": 0.096, "Zn 3d": 0.006}}, "ground_state": {"method": "r²SCAN", "program": "our DFT code", "energy_above_hull_meV_per_atom": 0, "magnetic_order": "antiferromagnetic"}, "notes_on_the_results": {"notes": ["Within 1.5 eV of the Fermi level the density of states, per eV and atom and averaged over about 0.1 eV, is highest (1.41) at +1.35 eV. Within 1.5 eV of the Fermi level it is lowest (0.17) at −0.35 eV.", "The rest of the states lies in shells that aren't named, such as most elements' outer s, or in no orbital, as between the atoms. At the Fermi level it is so large that the named shells are a poor description. Most metals' empty p shells aren't projected on, so their neighbours' counts and shares take in part of that weight."]}, "run_times": {"this_property": ["Our DFT code, r²SCAN single point with density of states (12 atoms, 324 k-points, 1,536-point k-mesh for the density of states, spin-polarised): 43 s on 16 vCPUs (AMD EPYC)."]}}